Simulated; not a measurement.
{"property": "migration barrier of a dopant or an impurity", "host": "Cu2O", "host_structure": "cuprite", "guest": "Ar", "defect": "interstitial Ar", "charge": 0, "unpaired_electrons": 0, "choice_of_charge": "Only this charge was tried. It needn't be the stable one at a given Fermi level.", "definition": "The highest point of the lowest path that was found on which the guest can travel without end in at least one direction, counted from the defect's lowest form (a form is a relaxed local minimum), at a fixed charge and spin. As for diffusion in equilibrium, the path needn't pass through that form, though a guest that starts there has to get out of it first. The guest may take a host atom's site while that atom stays beside it (within 3.3 Å for the lowest form, unless the path has a lower one, and about 4.7 Å on the way, or 0.3 Å more in the larger cell). It leaves out the energy to form the defect, and any trapping at others.", "method": "Plane-wave PAW DFT in our DFT code, on the host's r²SCAN lattice, with the supercell fixed and all atoms free. Forms were relaxed from many starts and joined by climbing-image elastic bands, in r²SCAN at 420 eV, in 96 sites with one mean-value k-point. The search then went on from its low forms and hops in 192 sites with one mean-value k-point. In all it took 51 relaxations and 60 bands in r²SCAN. r²SCAN's barrier is from single points on the deciding structures, at 520 eV with 2×2×2 k-points. HSE06's adds to each of those the change from r²SCAN to HSE06 in the 96-site cell, where both relaxed the forms and the bands. HSE06 had no search of its own. The barrier has no spin polarisation. Single points at 420 eV, with the searches' k-points, then tested the lowest form and the highest saddle against r²SCAN's triplet and, if that lay under 2.5 eV above, against a start with opposite spins. Warnings about magnetism can come from those. There is no zero-point, thermal, spin–orbit or added dispersion term.", "known_errors": "Against measured barriers of interstitials, r²SCAN missed 13 in covalent semiconductors, mostly silicon, by 0.11 eV on average (at worst 0.75 too low); 5 of H, Li and He in TiO₂, SnO₂ and In₂O₃ by 0.42 eV on average (at worst 1.15 too low); and 10 loosely measured ones, most in nitrides, by 0.43 eV on average (at worst 1.15 too low). HSE06 did about as well. None was of a halogen or in HfO₂, ZrO₂ or Al₂O₃, and a measured barrier can include trapping or be along a harder direction. The search can miss a lower form or path. A second one, with other random starts and twice the effort, moved 3 of 97 barriers by over 0.1 eV. VASP, on the same structures, came within 0.02 eV of 18 r²SCAN barriers of closed-shell defects in hosts with a gap, on average, and 0.11 at worst.", "migration_barrier_eV": {"r2SCAN": 0.1, "HSE06": 0.13}, "r2SCAN_barrier_is_for_travel": "in all three dimensions", "directions": {"about": "These are r²SCAN's as relaxed, and those by extent count from form A. Directions and planes are in the conventional cell, and stand for their equivalents, which together may span more dimensions than one path does. All but the lowest had a lighter search, and so are upper bounds.", "r2SCAN_barriers_by_extent_of_travel_eV": {"in all three dimensions": 0.09}}, "path": {"about": "Structures and energies here are r²SCAN's as relaxed, before the final single points, and energies count from form A. A letter stands for all of a form's copies by symmetry, and a hop may be taken either way. Up to five of the lowest forms are listed, with those on the path. Other atoms than those named may lie well off their sites.", "forms": {"A": {"r2SCAN_energy_eV": 0.0, "is": "Ar 0.7 Å from a site of Cu, with a displaced Cu atom 2.7 Å from it. Nearest to the guest are 2 O at 2.64 to 2.73 Å, 3 Cu at 2.71 to 2.82 Å, 1 O at 2.98 Å, 5 Cu at 3.02 to 3.22 Å and 2 O at 3.21 to 3.23 Å."}, "B": {"r2SCAN_energy_eV": 0.01, "is": "Ar between the sites. Nearest to the guest are 4 Cu at 2.50 Å, 2 O at 2.65 Å and 4 O at 2.87 to 2.88 Å."}}, "hops": [{"hop": 1, "between": ["B", "B"], "largest_moves": "Ar by 2.1 Å", "r2SCAN_energies_along_it_eV": [0.01, 0.04, 0.09, 0.06, 0.02, 0.01], "is_the_highest": true}], "a_sequence_of_hops_that_repeats": [1], "at_the_highest_saddle": "Nearest to the guest are 2 Cu at 2.43 Å, 4 O at 2.66 to 2.67 Å and 4 Cu at 2.81 to 2.82 Å.", "r2SCAN_top_of_the_lowest_path_found_that_passes_through_A_as_relaxed_eV": 0.25}, "r2SCAN_as_relaxed_by_sites_in_the_supercell_eV": {"96": 0.06, "192": 0.09, "96, for the larger cell's form and saddle": 0.1}, "structures": {"about": "The cells are the host's r²SCAN ones. The atoms are those within 4.5 Å of the guest, in Å from it, as r²SCAN relaxed them. The saddle needn't lie beside the lowest form.", "space_group": "Pn-3m (224)", "conventional_cell_ang": [[4.246, 0.0, 0.0], [0.0, 4.246, 0.0], [0.0, 0.0, 4.246]], "supercell_ang": [[8.491, 8.491, 8.491], [-8.491, 8.491, -8.491], [-8.491, 8.491, 8.491]], "lowest_form": ["Ar 0.00 0.00 0.00", "O 0.74 1.81 -1.77", "Cu -2.70 0.16 -0.13", "O -2.20 -1.13 1.16", "Cu 1.83 -2.12 -0.19", "Cu 1.83 0.22 2.14", "O 2.71 -0.86 0.88", "Cu -0.87 -2.03 2.06", "Cu 1.68 0.52 -2.61", "Cu 1.68 2.64 -0.48", "Cu -0.54 -1.98 -2.45", "O 0.49 -2.92 -1.24", "Cu -0.54 2.47 2.00", "O 0.49 1.26 2.93", "Cu -2.96 -2.27 -0.06", "Cu 3.74 0.22 -0.19", "Cu -2.96 0.09 2.31", "Cu -0.58 2.65 -2.61", "Cu -2.72 0.35 -2.61", "Cu -2.72 2.64 -0.32", "O -1.58 -0.84 -3.45", "O -1.58 3.49 0.86", "Cu -0.59 -4.00 -0.21", "Cu -0.59 0.24 4.02", "O -3.69 1.34 -1.32", "O 0.49 -2.90 2.92", "O 2.64 -0.85 -3.35", "O 2.65 3.39 0.88"], "highest_saddle": ["Ar 0.00 0.00 0.00", "Cu -1.72 -0.02 1.72", "Cu 1.72 -0.02 -1.72", "O -2.41 1.10 0.21", "O 2.41 1.10 -0.21", "O 0.21 -1.13 -2.41", "O -0.21 -1.13 2.41", "Cu -1.45 2.20 -0.99", "Cu 1.45 2.20 0.99", "Cu -0.99 -2.22 -1.43", "Cu 0.99 -2.22 1.43", "Cu -0.95 -0.08 -3.34", "Cu 0.95 -0.08 3.35", "Cu -3.35 0.05 -0.96", "Cu 3.35 0.05 0.96", "O -0.07 2.92 -2.06", "O 0.07 2.92 2.06", "O -2.07 -2.95 -0.07", "O 2.07 -2.95 0.07", "Cu 1.07 2.02 -3.23", "Cu -1.06 2.02 3.23", "Cu -3.23 -2.05 1.07", "Cu 3.23 -2.05 -1.07", "Cu 3.42 2.18 -1.23", "Cu -3.42 2.18 1.23", "Cu -1.23 -2.21 3.42", "Cu 1.23 -2.21 -3.42", "Cu 0.99 4.07 -1.08", "Cu -0.99 4.07 1.08", "Cu -1.08 -4.10 0.99", "Cu 1.08 -4.10 -0.99"]}, "warnings_in_any_run_including_those_set_aside": {"cutoff_below_recommended": "The cutoff of 420 eV is below the recommended 510 eV.", "neb_end_point": "The last end point is at least 0.004 eV higher than another geometry on the same side of the energy maximum, so the barrier from this end point is underestimated.", "barrier_in_doubt": "The path is highest at an end point, so it has no barrier, to the accuracy of force_tolerance.", "lost_moment": "An atom or the cell lost its initial magnetic moment.", "no_starting_moments": "The calculation may have missed a lower-energy magnetic state."}, "run_times": ["a first look at one charge, with several r²SCAN relaxations side by side, in our DFT code (97 atoms): 356 s on 16 vCPUs (AMD EPYC).", "a stretch of the search, which is many r²SCAN relaxations and elastic bands, in our DFT code, 5 runs (97 to 193 atoms): 601 to 7,578 s each on 16 vCPUs (AMD EPYC, Intel Xeon).", "r²SCAN single point, in our DFT code, 2 runs (97 atoms): 34 to 38 s each on 16 vCPUs (AMD EPYC).", "r²SCAN single point, at the higher cutoff and on the finer mesh, in our DFT code, 3 runs (193 atoms): 321 to 366 s each on 16 vCPUs (AMD EPYC).", "relaxations in r²SCAN and then in HSE06, in our DFT code (97 atoms): 255 s on 16 vCPUs (AMD EPYC).", "elastic bands in r²SCAN and then in HSE06, with their ends' relaxations, in our DFT code, 2 runs (97 atoms): 1,689 to 2,056 s each on 16 vCPUs (AMD EPYC).", "HSE06 single point, in our DFT code (97 atoms): 229 s on 16 vCPUs (AMD EPYC).", "r²SCAN single points that test a closed shell against spin-polarised states, in our DFT code (193 atoms): 802 s on 16 vCPUs (AMD EPYC).", "r²SCAN and HSE06 single points that test a closed shell against spin-polarised states, in our DFT code, 2 runs (97 atoms): 1,056 to 1,061 s each on 16 vCPUs (AMD EPYC)."]}